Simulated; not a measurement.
{"formula": "Co3(C2O4)(SeO3)2", "space_group": "C2/m", "property": "altermagnetism and spin splitting", "method": {"name": "r²SCAN+U (U = 2.3 eV on Co)", "program": "dft", "known_error": "Its classing of a given order agreed with a second analysis for all 137 antiferromagnets in our tests, so it is as sure as the calculated order and structure."}, "notes": ["These values belong to the calculated collinear order, which may well not be the real one, and another order would have others.", "The remaining notes are on the crystal's structure and ground state.", "In our tests on oxides, the gap in r²SCAN with a U missed measured ones by 0.5 eV on average, and was about as often too wide as too narrow.", "r²SCAN+U can choose the wrong magnetic order, or give one to a crystal that really has none."], "values": {"is_altermagnet": false, "largest_spin_moment_within_a_sphere_μB": 2.62}, "structure": {"cell": {"a": 9.212, "b": 6.532, "c": 7.818, "beta": 117.24}, "sites": [["Co", "2a", 0, 0, 0], ["Co", "4i", 0.3085, 0, 0.8186], ["C", "4i", 0.043, 0, 0.4345], ["Se", "4i", 0.3414, 0, 0.2575], ["O", "4i", 0.0508, 0, 0.7444], ["O", "4i", 0.1953, 0, 0.5161], ["O", "4i", 0.4418, 0, 0.1219], ["O", "8j", 0.197, 0.1882, 0.1527]], "relaxed_in": "r²SCAN+U (U = 2.3 eV on Co)", "starting_structure": "a calculated one from the Materials Project"}, "ground_state": {"method": "r²SCAN+U", "program": "dft", "energy_above_hull_meV_per_atom": 102, "magnetic_order": "antiferromagnetic"}, "notes_on_the_results": {"notes": ["In the calculated order, spins are opposed in all of the Co2–Co2 pairs at 3.37 Å and in half of the Co1–Co2 pairs at 3.67 Å. An element's sites are numbered as they come in the structure. The real crystal's pattern can be another.", "It isn't an altermagnet, since a translation takes one spin's atoms to the other's, which makes the two spins' bands the same at every k-point. None of the orders that were searched is one."]}}